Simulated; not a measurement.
{"formula": "Tl3CoBr6", "space_group": "Cmc2_1", "property": "magnetic ground state among collinear orders", "method": {"name": "r²SCAN+U+rVV10 (U = 2.3 eV on Co)", "program": "dft", "known_error": "On oxides and halides with a U in our tests, it told rightly whether a magnet has a net moment or is an antiferromagnet in 158 of 184, missed measured ordered moments by 0.3 μB on average, and gave an order to 10 of 11 that really have none. Its competing phases and elements may have used any of our builds. Put on one zero, their energies agreed within 0.13 meV per atom in nine of ten, but about one magnetic run in fifty ended in another state."}, "notes": ["The moments are spins alone, and a site's is that within a sphere whose radius is about 0.4 of its atom's shortest bond.", "A label such as Tl2 counts that element's sites, in the structure's order.", "The values with spin–orbit coupling rest on a further run, with no atom moved and the spins started along c. All the others leave it out.", "The polarisation is averaged over about 0.1 eV.", "Moments that are too large can reverse the polarisation's sign, as they do in iron."], "caution": "Some of these results are doubtful; see the notes after them.", "values": {"magnetic_order": "ferromagnetic", "kind_of_order_is_decided_in_this_method": false, "net_moment_μB_per_formula_unit": 2.34, "magnetisation_T": 0.081, "site_moments_μB": {"Tl2": -0.07, "Co": 2.57, "Br4": -0.1}, "spin_polarisation_at_fermi_level_percent": 5, "with_spin_orbit": {"sizes_of_spin_moments_μB": {"Co": 2.57}, "net_spin_moment_μB_per_formula_unit": 2.32}, "without_it_on_the_same_k_points": {"sizes_of_spin_moments_μB": {"Co": 2.57}, "net_spin_moment_μB_per_formula_unit": 2.2}, "list_of_orders": [{"order": "parallel spins", "energy_meV_per_magnetic_atom": 0}, {"order": "spins opposed in none of the Co–Co pairs at 6.88 Å and half at 7.18 Å", "energy_meV_per_magnetic_atom": 1.1}, {"order": "spins opposed in none of the Co–Co pairs at 6.88 Å and all at 7.18 Å", "energy_meV_per_magnetic_atom": 2.1}, {"order": "spins opposed in all of the Co–Co pairs at 6.88 Å and half at 7.18 Å", "energy_meV_per_magnetic_atom": 3.9}]}, "structure": {"cell": {"a": 11.558, "b": 15.387, "c": 7.571}, "sites": [["Tl", "4a", 0, 0.1243, 0], ["Tl", "8b", 0.1891, 0.4012, 0.0305], ["Co", "4a", 0, 0.3134, 0.597], ["Br", "4a", 0, 0.2959, 0.2825], ["Br", "4a", 0, 0.4609, 0.7097], ["Br", "8b", 0.1732, 0.2517, 0.7225], ["Br", "8b", 0.1583, 0.0093, 0.2709]], "relaxed_in": "r²SCAN+U+rVV10 (U = 2.3 eV on Co)", "starting_structure": "a calculated one from the Alexandria database"}, "ground_state": {"method": "r²SCAN+U+rVV10", "program": "dft", "energy_above_hull_meV_per_atom": 99}, "notes_on_the_results": {"notes": ["By their coarse meshes of k-points, the list's energies can be several meV off.", "The crystal's relaxation moved far from the starting structure.", "The magnetic order is undecided, since the lowest states are too close to rank with confidence. One of them has opposed spins and no net moment, and the values are for another.", "This is the lowest state found from 13 collinear starts. The list's distances and energies, per Co, are from rougher runs with fewer k-points, on the structure relaxed from parallel spins. With the two compared states relaxed and with the full k-points, the best other state lies 0.1 meV per Co higher. The list leaves out further states, from +4.9 up.", "The electrons with a U may settle in several states, and this is the lowest that a search found in this cell.", "It isn't a half-metal: the minority spin has a gap of 2.35 eV, but the Fermi level lies 0.09 eV below it.", "The crystal comes out as a metal with its U, which suits insulators: a U favours moments, and an order of charges or orbitals that would open a gap can be missed."]}}